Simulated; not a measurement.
{"formula": "Zn2Si2As3P", "space_group": "C2", "property": "electric field gradients and quadrupole couplings", "method": {"name": "r²SCAN", "program": "dft", "known_error": "In our tests on 74 crystals, 83 quadrupole couplings of various elements lay typically 10% from the measured ones, and within 25% four times in five, though small ones can be far off."}, "notes": ["The gradients are for atoms at rest. Vzz is the tensor's principal value of largest size. A coupling is the size of eQVzz/h, for the isotope's tabulated quadrupole moment Q (Stone, IAEA, INDC(NDS)-0833, 2021). A site's number counts its element's sites in the structure's order.", "The remaining notes are on the crystal's structure and ground state.", "The gap in r²SCAN is typically 20 to 30% too narrow, by our tests."], "caution": "Some of these results are doubtful; see the notes after them.", "values": {"sites": {"Zn": {"Vzz_1e21_V_per_m2": 1.54, "asymmetry": 0.73, "isotope": "67Zn", "quadrupole_coupling_size_MHz": 4.54, "highest_NQR_line_MHz": 1.26}, "Si": {"Vzz_1e21_V_per_m2": -0.191, "asymmetry": 0.99}, "As1": {"Vzz_1e21_V_per_m2": -14.6, "asymmetry": 0.75, "Vzz_axis": "at 88° to its shortest bond (to Si)", "isotope": "75As", "quadrupole_coupling_size_MHz": 110, "highest_NQR_line_MHz": 60.0}, "As2": {"Vzz_1e21_V_per_m2": -14.0, "asymmetry": 0.83, "Vzz_axis": "at 86° to its shortest bond (to Si)", "isotope": "75As", "quadrupole_coupling_size_MHz": 105, "highest_NQR_line_MHz": 58.2}, "P": {"Vzz_1e21_V_per_m2": -5.43, "asymmetry": 0.88}}}, "structure": {"cell": {"a": 12.109, "b": 5.558, "c": 5.537, "beta": 116.83}, "sites": [["Zn", "4c", 0.1212, 0, 0.8622], ["Si", "4c", 0.1232, 0.514, 0.3786], ["As", "2a", 0, 0.2727, 0], ["As", "4c", 0.2499, 0.7599, 0.2612], ["P", "2b", 0, 0.7401, 0.5]], "relaxed_in": "r²SCAN", "starting_structure": "a calculated one from the Materials Project"}, "ground_state": {"method": "r²SCAN", "program": "dft", "energy_above_hull_meV_per_atom": 4, "magnetic_order": "none"}, "notes_on_the_results": {"notes": ["By Löwdin's projections, As1's p orbital along the axis of Vzz holds 1.60 electrons, and the two across it 1.21 each on average; As2's p orbital along the axis of Vzz holds 1.60 electrons, and the two across it 1.21 each on average. These counts move charge from anions to cations, so they compare only between sites with like neighbours, and to about 0.03 electron. They can explain a change of tens of percent in a gradient, but no smaller one.", "Where the asymmetry is near 1, Vzz's sign and axis say little."]}, "run_times": {"this_property": ["r²SCAN single point with electric field gradients (8 atoms, 245 k-points): 11 s on 4 vCPUs (AMD EPYC).", "r²SCAN single point (8 atoms, 245 k-points): 45 s on 4 vCPUs (Intel Xeon).", "Together these used 3.7 vCPU-minutes."]}}